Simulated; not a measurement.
{"formula": "Y5Pb3", "space_group": "P6_3/mcm", "property": "relaxed structure and ground state", "method": {"name": "r²SCAN+D4", "program": "dft", "in_general": "The crystal is relaxed with density functional theory in a plane-wave PAW code, using r²SCAN+D4, with spin. That is r²SCAN, a meta-GGA functional, with the D4 correction for dispersion forces. DFT starts from a learned potential's guess (PET-MAD or PET-OMat) where that lies near the starting structure, and from the starting structure too where the guess goes far. A few collinear magnetic orders are tried wherever a moment survives, and the relaxation keeps the starting symmetry unless such an order lowers it. All this is at 0 K, for perfectly ordered crystals, without zero-point energy, spin–orbit coupling or a Hubbard U. D4 adds an attraction between pairs of atoms, whose strength goes by their elements, their numbers of neighbours and their estimated charges, and a term for triples. For many elements the pairs' strength can change abruptly with the number of neighbours, which put steps of up to 40 meV per atom in the energies of their measured crystals as we scaled the cells. Such steps turned up with Be, Na, Mg, K, Ca, Cr, Mn, Fe, Co, Ni, Rb, Sr, Tc, Ru, Pd, In, Sn, Cs, Ba, Eu, Re, Os, Tl and Pb, though seldom with some of them. Smaller ones, of up to about 7 meV per atom, also turned up with some of the other elements, most often Mo and W."}, "notes": ["The dispersion term of r²SCAN+D4 can change abruptly with an atom's number of neighbours. As we scaled measured crystals' cells, this put steps of up to 13 meV per atom in the energies of some with Pb. We didn't check this crystal or its elements' references for such a step. One could make its cell and energy wrong."], "values": {"volume_Å3_per_atom": 29.18, "density_g_per_cm3": 7.58, "formation_energy_eV_per_atom": -0.747, "band_gap_eV": 0.0, "magnetic_order": "ferromagnetic", "net_spin_moment_μB_per_formula_unit": 0.35, "largest_atomic_spin_moment_μB": 0.05}, "structure": {"cell": {"a": 9.011, "c": 6.638}, "sites": [["Y", "4d", "1/3", "2/3", 0], ["Y", "6g", 0.2389, 0, 0.25], ["Pb", "6g", 0.6065, 0, 0.25]], "relaxed_in": "r²SCAN+D4", "starting_structure": "a calculated one from the Materials Project", "before_relaxation": {"space_group": "P6_3/mcm", "cell": {"a": 9.034, "c": 6.658}, "sites": [["Y", "4d", "1/3", "2/3", 0], ["Y", "6g", 0.2389, 0, 0.25], ["Pb", "6g", 0.6065, 0, 0.25]]}}, "notes_on_the_results": {"notes": ["Relaxed Y₅Pb₃: space group P6_3/mcm, 16 atoms in the primitive cell, 29.18 Å³ per atom, 7.58 g/cm³", "Neighbours: Y1 has 6 Pb at 3.23 Å and 8 Y (2 at 3.32 and 6 at 3.88 Å). Y2 has 5 Pb (2 at 3.09, 1 at 3.31 and 2 at 3.60 Å) and 10 Y (2 at 3.73, 4 at 3.88 and 4 at 3.96 Å). Pb has 9 Y at 3.09 to 3.60 Å. The shortest Pb–Pb distance is 3.83 Å.", "Formation energy: −0.747 eV per atom, from hcp Y (space group P6_3/mmc, ferromagnetic in r²SCAN+D4, unlike the real metal; the moments lower it by about 40 meV per atom) and fcc Pb (space group Fm-3m).", "Magnetism: undecided, since the lowest states are too close to rank with confidence. One has no moments, and the results here are for another, which is ferromagnetic, with a net moment of 0.35 μB per formula unit (μ₀M = 0.017 T). The moments within atomic spheres, whose radii are about 0.4 of each atom's shortest bond and so grow with it, are Y1 0.05, Y2 0.03 μB. DFT often gives a metal weak moments that the real one lacks, so these may not be real.", "No state is clearly lower than this one, of those found from eight collinear starts. On the structure relaxed from parallel spins, rougher runs with fewer k-points give the states these energies in meV per Y: parallel, −1.2; no moments, 0. With the full k-points, and relaxed only where that promised a gain, the best other state lies 0.1 meV per Y higher. One rougher run, whose opposed spins are slight within the atomic spheres, ended 0.4 meV per Y above parallel spins, and isn't counted among the other states.", "Band gap (r²SCAN+D4): none, so it is a metal. The density of states at the Fermi level, averaged over about 0.1 eV, is 0.50 per eV per atom. Its spin polarisation is 1%, in favour of the majority spin."]}, "run_times": {"this_calculation": ["r²SCAN+D4 single point, 7 runs (16 atoms): from 11 s (96 k-points, light settings) to 1.7 min (96 k-points, spin-polarised, light settings) on 4 vCPUs (AMD EPYC), summing to 4.2 min.", "r²SCAN+D4 single point, 5 runs: from 9 s (16 atoms, 96 k-points, spin-polarised, light settings) to 88 s (32 atoms, 48 k-points, spin-polarised, light settings) on 16 vCPUs (AMD EPYC), summing to 2.9 min.", "r²SCAN+D4 relaxation (16 atoms, 96 k-points, 4 steps): 10 s on 16 vCPUs (AMD EPYC).", "r²SCAN+D4 single point with band energies (16 atoms, 288 k-points, bands at 68 k-points, spin-polarised): 50 s on 16 vCPUs (AMD EPYC).", "Together these used 79 vCPU-minutes."]}}